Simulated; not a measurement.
{"formula": "ZnSnAs2", "space_group": "I-42d", "property": "relaxed structure and ground state", "method": {"name": "PBE+D3", "program": "dft", "in_general": "The crystal is relaxed with density functional theory in a plane-wave PAW code, using PBE+D3, with spin. That is PBE, a GGA functional, with the D3(BJ) correction for dispersion forces. DFT starts from a learned potential's guess (PET-MAD or PET-OMat) where that lies near the starting structure, and from the starting structure too where the guess goes far. A few collinear magnetic orders are tried wherever a moment survives, and the relaxation keeps the starting symmetry unless such an order lowers it. All this is at 0 K, for perfectly ordered crystals, without zero-point energy, spin–orbit coupling or a Hubbard U."}, "structure": {"cell": {"a": 5.857, "c": 11.766}, "sites": [["Zn", "4a", 0, 0, 0], ["Sn", "4b", 0, 0, 0.5], ["As", "8d", 0.2248, 0.25, 0.125]], "relaxed_in": "PBE+D3", "starting_structure": "a measured one from the Crystallography Open Database", "before_relaxation": {"space_group": "I-42d", "cell": {"a": 5.851, "c": 11.702}, "sites": [["Zn", "4a", 0, 0, 0], ["Sn", "4b", 0, 0, 0.5], ["As", "8d", 0.237, 0.25, 0.125]]}}, "values": {"volume_Å3_per_atom": 25.22, "density_g_per_cm3": 5.5, "formation_energy_eV_per_atom": -0.126, "band_gap_eV": 0.0, "magnetic_order": "none"}, "measured": ["Measured at an unlisted temperature: a = 5.851 Å and c = 11.702 Å (Pfister, Acta Crystallographica 16, 153, 1963; COD 2310651). The relaxed volume is 0.8% larger. In the measured cell, the relaxed fractional coordinates put every atom within 0.08 Å of its measured place."], "notes_on_the_results": {"notes": ["Relaxed ZnSnAs₂: space group I-42d, 8 atoms in the primitive cell, 25.22 Å³ per atom, 5.50 g/cm³", "Neighbours: Zn has 4 As at 2.46 Å [ZnAs₄ tetrahedron]. Sn has 4 As at 2.63 Å [SnAs₄ tetrahedron]. As has 2 Zn at 2.46 Å and 2 Sn at 2.63 Å.", "Formation energy: −0.126 eV per atom, from hcp Zn (space group P6_3/mmc), white Sn (space group I4_1/amd; PBE+D3 puts this form 49 meV per atom lower than grey Sn) and grey As (space group R-3m).", "Magnetism: no moments survive from a start with parallel spins.", "Band gap (PBE+D3): none, or under 0.05 eV, as the valence and conduction bands touch or nearly do. The density of states at the Fermi level, averaged over about 0.1 eV, is under 0.02 per eV per atom."]}, "run_times": {"this_calculation": ["PBE+D3 single point, 4 runs (8 atoms): from 5 s (144 k-points, light settings) to 30 s (75 k-points, spin-polarised) on 4 vCPUs (Intel Xeon), summing to 59 s.", "PBE+D3 relaxation (8 atoms, 200 k-points, 4 steps): 33 s on 4 vCPUs (Intel Xeon).", "PBE+D3 single point with band energies, 2 runs (8 atoms, 245 k-points): 8 s (bands at 3 k-points) and 28 s (bands at 105 k-points) on 4 vCPUs (Intel Xeon).", "PBE+D3 single point with band energies (8 atoms, 245 k-points, bands at 336 k-points): 23 s on 16 vCPUs (AMD EPYC).", "s-dftd3, D3 dispersion energies at several volumes (8 atoms): 1 s on 4 vCPUs (AMD EPYC).", "Together these used 15 vCPU-minutes."]}}